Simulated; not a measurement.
{"formula": "C12H22Co5O14", "space_group": "P-1", "property": "relaxed structure and formation energy", "method": {"name": "r²SCAN+rVV10", "program": "dft", "known_error": "On molecular and organic crystals with hydrogen in our tests, none with a Hubbard U, it put 14 formation energies 0.1 eV per atom below their measured enthalpies, and made volumes 5% too small, on average. Its competing phases and elements may have used any of our builds. Put on one zero, their energies agreed within 0.13 meV per atom in nine of ten, but about one magnetic run in fifty ended in another state."}, "notes": ["The hull is built from a list of measured and predicted phases of these elements, in the same method. Most of those were relaxed by a learned potential and then loosely by DFT, which in a few left the potential's cell as it was.", "In our tests the cohesive energies of 22 transition metals missed by 0.4 eV per atom on average, and a compound carries its elements' errors in proportion.", "The formation energy leaves out zero-point energy, which matters with so much hydrogen.", "An organic compound can lie far above the hull and still keep, since its bonds change only over high barriers.", "The groups are judged by their atoms' distances, and leave out bonds to metals.", "A label such as Co1 counts that element's sites, in the structure's order.", "Our list of phases has no other structure of this formula, so none was compared.", "Without a U, the gap in r²SCAN+rVV10 of a compound with moments on an open d shell can be several times too narrow.", "r²SCAN+rVV10 can choose the wrong magnetic order, or give one to a crystal that really has none."], "caution": "Some of these results are doubtful; see the notes after them.", "values": {"formation_energy_eV_per_atom": -0.716, "energy_above_hull_meV_per_atom": 88, "cohesive_energy_eV_per_atom": 4.65, "band_gap_eV": 1.59, "gap_is_direct": true, "least_direct_gap_eV": 1.59, "density_g_per_cm3": 2.44, "volume_Å3_per_atom": 8.81, "magnetic_order": "ferrimagnetic", "kind_of_order_is_decided_in_this_method": false, "net_moment_μB_per_formula_unit": 3.0, "covalent_groups_of_non_metals_per_formula_unit": {"C6H8O4": 2, "OH": 6}, "dimensions_of_bonding": 3, "is_polar": false, "nearest_neighbours_Å": {"H–O": 0.96, "H–C": 1.09, "C–O": 1.25, "Co–O": 2.02}, "neighbours": {"Co1 and Co3": "6 O at 2.02 to 2.18 Å [CoO₆ octahedron, angles 79 to 101°]", "Co2": "6 O at 2.04 to 2.30 Å [CoO₆ octahedron, uneven bonds, angles 79 to 108°]", "H1, H2, H4, H5, H6, H7, H9 and H11": "1 C at 1.09 to 1.10 Å", "H3 and H10": "1 O at 0.97 Å", "H8": "1 O at 0.96 Å, facing 1 O at 2.36 Å (O–H···O 128°)", "C1, C3, C4 and C5": "2 H at 1.09 to 1.10 Å (104 to 106° apart) and 2 C at 1.51 to 1.52 Å (C–C–C 112 to 115°)", "C2 and C6": "2 O at 1.25 to 1.28 Å (123 to 126° apart) and 1 C at 1.51 to 1.52 Å", "O1, O4 and O7": "1 C at 1.25 to 1.26 Å and 1 Co at 2.05 to 2.11 Å (C–O–Co 125 to 132°)", "O2 and O6": "1 H at 0.96 to 0.97 Å and 3 Co at 2.02 to 2.06 Å", "O3": "1 C at 1.28 Å and 2 Co at 2.13 and 2.16 Å", "O5": "1 H at 0.97 Å and 4 Co at 2.08 to 2.30 Å"}, "shortest_distances_of_other_pairs_Å": {"Co–Co": 2.87}, "lowest_mixture_of_other_formulas": [{"formula": "H2O", "space_group": "R-3", "share_of_atoms": 0.623, "formation_energy_eV_per_atom": -1.067, "structure_is_from": "the Materials Project"}, {"formula": "C", "share_of_atoms": 0.226}, {"formula": "Co3O4", "space_group": "Fd-3m", "share_of_atoms": 0.099, "formation_energy_eV_per_atom": -1.409, "structure_is_from": "the Materials Project"}, {"formula": "Co", "share_of_atoms": 0.052}], "energy_above_that_mixture_meV_per_atom": 88}, "measured": ["Measured at an unlisted temperature: a = 6.388 Å, b = 6.990 Å, c = 11.658 Å, α = 83.37°, β = 80.85° and γ = 73.21° (Ma et al., Chemical Communications, 2022; COD 7130311). The relaxed volume is 4.9% smaller. In the measured cell, the relaxed fractional coordinates put every atom but H within 0.23 Å of its measured place, and every H within 0.46 Å. A measured place of H is often rough, above all where it was found with X-rays, which hardly see H and put it too near the atom that it is bonded to.", "Measured: volume 9.26 Å³/atom (293 K, diffraction)."], "structure": {"cell": {"a": 6.285, "b": 6.94, "c": 11.312, "alpha": 80.33, "beta": 84.35, "gamma": 74}, "sites": [["Co", "1a", 0, 0, 0], ["Co", "2i", 0.2996, 0.5885, 0.087], ["Co", "2i", 0.3399, 0.2103, 0.9487], ["H", "2i", 0.0601, 0.5142, 0.718], ["H", "2i", 0.0584, 0.7291, 0.4483], ["H", "2i", 0.0462, 0.2259, 0.8146], ["H", "2i", 0.0926, 0.9392, 0.6052], ["H", "2i", 0.1565, 0.3103, 0.3551], ["H", "2i", 0.2845, 0.5388, 0.5056], ["H", "2i", 0.31, 0.7419, 0.6642], ["H", "2i", 0.2977, 0.5877, 0.8504], ["H", "2i", 0.2981, 0.9753, 0.409], ["H", "2i", 0.3729, 0.8638, 0.9017], ["H", "2i", 0.4746, 0.2187, 0.5417], ["C", "2i", 0.0102, 0.3223, 0.3062], ["C", "2i", 0.088, 0.2362, 0.1904], ["C", "2i", 0.1568, 0.7741, 0.617], ["C", "2i", 0.2111, 0.7028, 0.4948], ["C", "2i", 0.367, 0.8106, 0.4169], ["C", "2i", 0.4159, 0.7609, 0.2899], ["O", "2i", 0.0043, 0.8869, 0.8376], ["O", "2i", 0.027, 0.2587, 0.8956], ["O", "2i", 0.2425, 0.2954, 0.1248], ["O", "2i", 0.3108, 0.6501, 0.2567], ["O", "2i", 0.344, 0.8913, 0.9839], ["O", "2i", 0.3594, 0.5006, 0.9212], ["O", "2i", 0.4417, 0.164, 0.774]], "relaxed_in": "r²SCAN+rVV10", "before_relaxation": {"source": "a measured one from the Crystallography Open Database", "space_group": "P-1", "cell": {"a": 6.388, "b": 6.99, "c": 11.658, "alpha": 83.37, "beta": 80.85, "gamma": 73.21}, "sites": [["Co", "1a", 0, 0, 0], ["Co", "2i", 0.2876, 0.595, 0.088], ["Co", "2i", 0.3475, 0.2058, 0.9482], ["H", "2i", 0.0305, 0.5343, 0.6985], ["H", "2i", 0.0499, 0.7678, 0.4625], ["H", "2i", 0.055, 0.217, 0.829], ["H", "2i", 0.1356, 0.8946, 0.6249], ["H", "2i", 0.1447, 0.277, 0.3469], ["H", "2i", 0.2329, 0.5678, 0.4846], ["H", "2i", 0.3041, 0.6863, 0.6492], ["H", "2i", 0.308, 0.569, 0.87], ["H", "2i", 0.3216, 0.9411, 0.4267], ["H", "2i", 0.388, 0.828, 0.926], ["H", "2i", 0.4977, 0.2615, 0.5555], ["C", "2i", 0.0143, 0.3204, 0.3076], ["C", "2i", 0.0749, 0.2492, 0.1864], ["C", "2i", 0.1659, 0.7517, 0.619], ["C", "2i", 0.191, 0.7113, 0.4912], ["C", "2i", 0.3612, 0.7988, 0.4163], ["C", "2i", 0.39, 0.772, 0.2878], ["O", "2i", 0.0268, 0.8607, 0.8433], ["O", "2i", 0.0403, 0.2477, 0.8993], ["O", "2i", 0.2283, 0.3037, 0.1205], ["O", "2i", 0.2789, 0.673, 0.2528], ["O", "2i", 0.3446, 0.8934, 0.987], ["O", "2i", 0.3714, 0.4935, 0.925], ["O", "2i", 0.4739, 0.149, 0.7768]]}}, "notes_on_the_results": {"notes": ["DFT reaches this structure both by itself and after a learned potential has taken the relaxation's first steps. No distortion of lower symmetry was looked for, except any that an order of spins or orbitals brings, so the crystal may be unstable against one.", "Through their 6 O, Co1 and Co2 each share edges with 4 Co, and corners with 2 Co (Co–O–Co 147 to 159°). Through its 6 O, Co3 shares edges with 4 Co, and corners with 3 Co (Co–O–Co 147 to 159°). That count leaves out C.", "The formation energy is relative to ferromagnetic fcc Co (lower in r²SCAN+rVV10 than its usual form), H₂ molecules, graphite and O₂ molecules.", "The magnetic order is undecided, since the lowest states are too close to rank with confidence.", "The band gap is direct, at the zone-boundary point k = (0, 0.5, 0). Both edges of the gap belong to the minority spin. Here k is in the reciprocal axes of the conventional cell."]}, "run_times": {"relaxation_and_ground_state": ["The learned potential PET-OMat, first guess at the structure, which DFT may not use (53 atoms): 27 s on 4 vCPUs (AMD EPYC).", "r²SCAN+rVV10 single point, 49 runs: from 11 s (53 atoms, 24 k-points, light settings) to 2.2 min (106 atoms, 50 k-points, spin-polarised) on 16 vCPUs (AMD EPYC), summing to 28 min.", "r²SCAN+rVV10 relaxation, 6 runs (spin-polarised): from 31 s (53 atoms, 18 k-points, 2 steps) to 2.3 min (53 atoms, 24 k-points, 14 steps) on 16 vCPUs (AMD EPYC), summing to 7.8 min.", "r²SCAN+rVV10 single point with band energies, 2 runs (53 atoms, 100 k-points, spin-polarised): 81 s (bands at 30 k-points) and 1.8 min (bands at 114 k-points) on 16 vCPUs (AMD EPYC).", "Together these used 10 vCPU-hours."]}}